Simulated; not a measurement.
{"formula": "Ca3La5Se8", "space_group": "R-3m", "property": "plasma frequency and Fermi velocity", "method": {"name": "r²SCAN+rVV10", "program": "The DFT code and BoltzTraP2 26.3.1", "known_error": "In our tests on 28 metals, its plasma frequencies missed the measured ones by 13% in the median and were mostly too high, most of all in the magnets Fe and FeSn, at 1.7 and 2.6 times the measured."}, "notes": ["BoltzTraP2 interpolated the bands from 8672 irreducible k-points. The sums over the Fermi surface are at 300 K, without spin–orbit coupling. The plasma frequency is Drude's, unscreened. All electrons are taken to have one mean free path λ, which isn't calculated. Correlations that make electrons heavier are left out."], "structure": {"cell": {"a": 8.467, "c": 21.058}, "sites": [["Ca", "9d", 0.5, 0, 0.5], ["La", "3a", 0, 0, 0], ["La", "3b", 0, 0, 0.5], ["La", "9e", 0.5, 0, 0], ["Se", "6c", 0, 0, 0.2457], ["Se", "18h", 0.1634, 0.8366, 0.0866]], "relaxed_in": "r²SCAN+rVV10", "starting_structure": "a calculated one from the Alexandria database"}, "values": {"plasma_frequency_eV": 3.26, "rms_fermi_velocity_1e5_m_per_s": 5.06, "resistivity_times_mean_free_path_1e-16_ohm_m2": 25.0, "lowest_plasma_frequency_eV": 3.0, "highest_plasma_frequency_eV": 3.38, "resistivity_times_mean_free_path_along_best_axis_1e-16_ohm_m2": 23.5, "resistivity_times_mean_free_path_along_worst_axis_1e-16_ohm_m2": 28.9}, "ground_state": {"method": "r²SCAN+rVV10", "program": "dft", "energy_above_hull_meV_per_atom": 44, "magnetic_order": "none"}, "notes_on_the_results": {"notes": ["The plasma frequency is 3.38 eV in the ab plane and 3.00 along c, with a root mean square of 3.26. On their own k-mesh, these sums have 0.43 states per eV and atom at the Fermi level.", "The resistivity times λ is 23.5 × 10⁻¹⁶ Ω m² in the ab plane and 28.9 along c, with a harmonic mean of 25.0."]}, "run_times": {"this_property": ["r²SCAN+rVV10 single point with band energies, 21 runs (16 atoms, 5×5×5 k-mesh): from 34 s (bands at 32 k-points) to 4.5 min (bands at 1,239 k-points) on 16 vCPUs, summing to 47 min.", "BoltzTraP2, band interpolation and Boltzmann transport, 6 runs (16 atoms, 7 bands): from 3 s (65 irreducible k-points) to 61 s (3,009 irreducible k-points) on 4 vCPUs (AMD EPYC), summing to 86 s.", "BoltzTraP2, band interpolation and Boltzmann transport (16 atoms, 7 bands, 8,672 irreducible k-points): 6.4 min on 32 vCPUs (AMD EPYC).", "Together these used 16 vCPU-hours."]}}